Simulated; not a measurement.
{"material": "YIr on Ga₂AsP(001)", "family": "metallic compounds on III–V and II–VI semiconductors", "design": {"semiconductor": "Ga2AsP", "face": "(001)", "contact": "YIr"}, "name": "YIr on Ga₂AsP(001)", "semiconductor": "Ga2AsP", "semiconductor_face": "(001)", "contact": "YIr", "contact_structure": "relaxed from COD 1523282", "contact_space_group": "Pm-3m", "spin": "none, so any magnetic order is left out", "terminating_element": null, "segregated_element": null, "method": "Periodic cells of alternating semiconductor and contact, each with two interfaces and its own orientation of the contact, which takes the strain. The learned potential PET-MAD chose each cell's endings and arrangement. Our DFT code then relaxed all but the semiconductor's middle in r²SCAN (PAW, 480 eV). A barrier joins r²SCAN's Fermi level to the bulk's HSE06 band edges through the electrostatic potential in that middle, with spin–orbit coupling in the valence edge. It and the interface energy are means of the cell's two interfaces. The interface energy is against the bulk semiconductor and the strained contact, whose strain energy is the learned potential's, at the chemical potentials given, which are in the middle of any range that is left free, and against the pure element for any added atoms. That with no reservoir has each cell at the potentials that favour it least, of those that the two crystals allow with the difference between the two mixed elements held as given. A relaxation has settled once its forces are under 0.12 eV/Å and the next step promises under 0.03 eV, or once they are under 0.35 eV/Å and two steps have gained under 0.03 eV.", "check_against_measurements": {"summary": "This method failed its comparison with measurements on such contacts. Against 47 published barriers of cleanly laid contacts on III–V crystals, nearly all pure metals and two on an antimony-covered face, it was 0.30 eV off (root mean square), and 0.19 eV too low on average. The difference between two contacts on one crystal was 0.22 eV off, which is worse than the 0.17 eV of predicting none, though the difference between two semiconductors under one metal did beat that. These compounds, the ordered alloys and interface energies are unchecked. So these values are this method's, and aren't known to be a real contact's.", "properties": {}}, "notes": ["arsenic's chemical potential is against its layers as r²SCAN relaxed them, which lie much further apart than in grey arsenic", "every interface is clean and at 0 K; the search lets the outer 3 to 4 Å of each crystal mix, which for a reactive metal can take up most or all of the contact, as that may be only 11 Å thick", "the search is short and can miss the lowest arrangement, and the barriers have no image lowering or band bending", "the k-mesh is shifted to leave out the zone's centre, so states at a band's very edge aren't sampled; a negative barrier means that the Fermi level lies in the band, and its size is rough", "VASP supplied the band edges' small steps from the k-mesh to the true extrema, and the spin–orbit shift", "the two mixed elements' chemical potentials differ as the energies of formation of GaAs and GaP do, or as nearly as the contact allows", "Ga₂AsP is an ordered crystal, which stands for the alloy with equal parts"], "caution": "Some of these results are doubtful; see the notes after them.", "electron_barrier_eV": 0.61, "hole_barrier_eV": 1.2, "hse06_band_gap_eV": 1.81, "interface_energy_J_per_m2": -0.51, "interface_energy_with_no_reservoir_J_per_m2": 0.63, "values_are": "means over the cells", "cells_without_a_result": 0, "barrier_standard_error_eV": 0.14, "barrier_standard_error_is": "from the 0.14 eV by which such a contact's cells usually scatter", "chemical_potentials_against_the_elements_eV": {"Ga": -0.44, "As": -0.44, "P": -0.59, "Y": -0.88, "Ir": -0.88}, "cells": [{"contact_face": "(100)", "contact_strains_percent": [2.9, 2.9], "area_angstrom2": 61.8, "formula": "As20Ga36Ir20P20Y28", "electron_barrier_eV": 0.61, "hole_barrier_eV": 1.2, "interface_energy_J_per_m2": -0.51, "rough_electron_barriers_at_the_semiconductors_upper_and_lower_faces_from_the_field_in_its_middle_eV": [0.7, 0.52], "k_mesh": [4, 4, 1], "largest_force_eV_per_angstrom": 0.092, "relaxation_settled": true, "thickest_mixed_layer_angstrom": 2.8, "contact_atoms": 48, "contact_atoms_over_3.6_angstrom_from_the_semiconductors": 32, "structure_from_the_learned_potential": {"lattice_angstrom": [[7.861, 0.0, 0.0], [0.0, 7.861, 0.0], [2.175, -1.559, 43.59]], "species": ["Ir", "Ir", "Ir", "Ir", "Ir", "Y", "Y", "Y", "Y", "Y", "P", "P", "P", "P", "Y", "Y", "Ga", "Ga", "Ga", "Ga", "As", "As", "As", "As", "Ga", "Ga", "Ga", "Ga", "P", "P", "P", "P", "Ga", "Ga", "Ga", "Ga", "As", "As", "As", "As", "Ga", "Ga", "Ga", "Ga", "P", "P", "P", "P", "Ga", "Ga", "Ga", "Ga", "As", "As", "As", "As", "Ga", "Ga", "Ga", "Ga", "P", "P", "P", "P", "Ga", "Ga", "Ga", "Ga", "As", "As", "As", "As", "Ga", "Ga", "Ga", "Ga", "P", "P", "P", "P", "Ga", "Ga", "Ga", "Ga", "Y", "As", "As", "As", "As", "Y", "Y", "Y", "Y", "Y", "Ir", "Ir", "Ir", "Ir", "Ir", "Y", "Y", "Y", "Y", "Y", "Ir", "Ir", "Ir", "Ir", "Ir", "Y", "Y", "Y", "Y", "Y", "Ir", "Ir", "Ir", "Ir", "Ir", "Y", "Y", "Y", "Y", "Y"], "cartesian_positions_angstrom": [[3.238, 0.203, -16.958], [0.129, 6.466, -16.933], [1.642, 3.409, -16.944], [4.774, 5.039, -16.893], [6.401, 1.864, -16.852], [5.726, 7.379, -15.36], [0.884, 0.963, -15.348], [3.994, 2.443, -15.275], [7.009, 4.272, -15.147], [2.678, 5.844, -15.007], [1.572, 3.404, -14.452], [-0.15, 7.39, -13.23], [4.055, 0.1, -13.24], [4.758, 4.096, -13.193], [6.028, 1.853, -12.153], [5.883, 6.009, -11.753], [0.553, 3.935, -11.633], [3.139, 3.957, -11.32], [0.713, 7.768, -11.036], [3.168, 0.039, -11.069], [0.021, 1.995, -9.856], [3.952, 2.041, -9.838], [0.049, 5.764, -9.728], [3.87, 5.871, -9.738], [5.924, 1.969, -8.332], [1.977, 1.99, -8.345], [5.904, 5.892, -8.282], [1.954, 5.88, -8.218], [5.894, 0.009, -6.977], [5.895, 3.919, -6.966], [1.964, 7.887, -6.974], [1.967, 3.907, -6.944], [0.0, 0.0, -5.61], [7.861, 3.931, -5.61], [3.93, 7.862, -5.61], [3.93, 3.931, -5.61], [0.0, 1.965, -4.171], [0.0, 5.896, -4.171], [3.93, 1.965, -4.171], [3.93, 5.896, -4.171], [5.896, 1.965, -2.731], [5.896, 5.896, -2.731], [1.965, 1.965, -2.731], [1.965, 5.896, -2.731], [5.896, 0.0, -1.39], [5.896, 3.931, -1.39], [1.965, 7.862, -1.39], [1.965, 3.931, -1.39], [0.0, 0.0, -0.048], [7.861, 3.931, -0.048], [3.93, 7.862, -0.048], [3.93, 3.931, -0.048], [0.0, 1.965, 1.39], [0.0, 5.896, 1.39], [3.93, 1.965, 1.39], [3.93, 5.896, 1.39], [5.896, 1.965, 2.83], [5.896, 5.896, 2.83], [1.965, 1.965, 2.83], [1.965, 5.896, 2.83], [5.896, 0.0, 4.172], [5.896, 3.931, 4.172], [1.965, 7.862, 4.172], [1.965, 3.931, 4.172], [0.0, 0.0, 5.513], [7.861, 3.931, 5.513], [3.93, 7.862, 5.513], [3.93, 3.931, 5.513], [0.031, 1.966, 6.961], [-0.009, 5.892, 6.981], [3.949, 1.971, 6.93], [3.886, 5.89, 6.971], [5.904, 1.956, 8.352], [5.855, 5.886, 8.375], [2.018, 1.999, 8.374], [1.943, 5.88, 8.45], [2.011, 0.04, 9.699], [5.812, 3.887, 9.779], [5.902, 0.016, 9.797], [1.891, 3.906, 9.806], [0.136, 0.716, 10.961], [7.81, 3.114, 11.006], [3.856, 0.107, 11.195], [3.801, 3.786, 11.221], [6.591, 5.873, 11.731], [3.921, 5.888, 12.535], [3.8, 1.915, 12.9], [0.334, 7.743, 13.247], [7.238, 3.678, 13.38], [6.123, 1.112, 14.862], [4.65, 4.252, 14.874], [2.982, 7.327, 14.886], [1.532, 2.561, 14.886], [7.8, 5.769, 15.194], [5.369, 6.586, 16.579], [2.313, 4.96, 16.572], [3.825, 1.83, 16.588], [6.924, 3.352, 16.629], [0.724, 0.346, 16.644], [3.043, 7.347, 18.288], [7.757, 5.771, 18.378], [4.62, 4.195, 18.289], [1.475, 2.628, 18.295], [6.182, 1.054, 18.286], [5.404, 6.552, 19.973], [2.263, 4.985, 19.968], [6.977, 3.411, 19.992], [3.831, 1.842, 20.01], [0.683, 0.269, 20.004], [3.048, 7.341, 21.64], [7.764, 5.769, 21.66], [4.621, 4.197, 21.661], [1.475, 2.627, 21.658], [6.191, 1.052, 21.648], [5.412, 6.563, 23.302], [2.267, 4.972, 23.299], [6.974, 3.406, 23.31], [3.833, 1.838, 23.367], [0.694, 0.274, 23.328], [3.049, 7.335, 24.96], [7.777, 5.767, 24.954], [4.628, 4.188, 25.042], [1.471, 2.63, 25.021], [6.191, 1.055, 24.991]]}, "structure_relaxed_in_r2scan": {"lattice_angstrom": [[7.861, 0.0, 0.0], [0.0, 7.861, 0.0], [2.152, -1.563, 43.647]], "species": ["Ir", "Ir", "Ir", "Ir", "Ir", "Y", "Y", "Y", "Y", "Y", "P", "P", "P", "P", "Y", "Y", "Ga", "Ga", "Ga", "Ga", "As", "As", "As", "As", "Ga", "Ga", "Ga", "Ga", "P", "P", "P", "P", "Ga", "Ga", "Ga", "Ga", "As", "As", "As", "As", "Ga", "Ga", "Ga", "Ga", "P", "P", "P", "P", "Ga", "Ga", "Ga", "Ga", "As", "As", "As", "As", "Ga", "Ga", "Ga", "Ga", "P", "P", "P", "P", "Ga", "Ga", "Ga", "Ga", "As", "As", "As", "As", "Ga", "Ga", "Ga", "Ga", "P", "P", "P", "P", "Ga", "Ga", "Ga", "Ga", "Y", "As", "As", "As", "As", "Y", "Y", "Y", "Y", "Y", "Ir", "Ir", "Ir", "Ir", "Ir", "Y", "Y", "Y", "Y", "Y", "Ir", "Ir", "Ir", "Ir", "Ir", "Y", "Y", "Y", "Y", "Y", "Ir", "Ir", "Ir", "Ir", "Ir", "Y", "Y", "Y", "Y", "Y"], "cartesian_positions_angstrom": [[3.247, 0.214, -16.964], [0.106, 6.499, -16.955], [1.64, 3.404, -17.009], [4.817, 5.07, -16.893], [6.408, 1.873, -16.897], [5.748, 7.409, -15.361], [0.891, 0.947, -15.338], [4.008, 2.429, -15.271], [7.015, 4.306, -15.105], [2.785, 5.84, -14.954], [1.587, 3.418, -14.557], [-0.133, 7.375, -13.217], [4.087, 0.08, -13.194], [4.7, 4.097, -13.174], [6.03, 1.874, -12.177], [5.854, 6.021, -11.782], [0.533, 3.949, -11.676], [3.119, 3.963, -11.316], [0.693, 7.757, -11.013], [3.151, 0.036, -11.056], [0.027, 2.017, -9.837], [3.933, 2.044, -9.828], [0.053, 5.737, -9.713], [3.86, 5.861, -9.725], [5.923, 1.965, -8.35], [1.969, 1.985, -8.33], [5.909, 5.888, -8.298], [1.95, 5.884, -8.209], [5.89, 0.006, -6.975], [5.894, 3.918, -6.963], [1.967, 7.887, -6.954], [1.966, 3.909, -6.927], [0.0, 0.0, -5.61], [7.861, 3.931, -5.61], [3.93, 7.862, -5.61], [3.93, 3.931, -5.61], [0.0, 1.965, -4.171], [0.0, 5.896, -4.171], [3.93, 1.965, -4.171], [3.93, 5.896, -4.171], [5.896, 1.965, -2.731], [5.896, 5.896, -2.731], [1.965, 1.965, -2.731], [1.965, 5.896, -2.731], [5.896, 0.0, -1.39], [5.896, 3.931, -1.39], [1.965, 7.862, -1.39], [1.965, 3.931, -1.39], [0.0, 0.0, -0.048], [7.861, 3.931, -0.048], [3.93, 7.862, -0.048], [3.93, 3.931, -0.048], [0.0, 1.965, 1.39], [0.0, 5.896, 1.39], [3.93, 1.965, 1.39], [3.93, 5.896, 1.39], [5.896, 1.965, 2.83], [5.896, 5.896, 2.83], [1.965, 1.965, 2.83], [1.965, 5.896, 2.83], [5.896, 0.0, 4.172], [5.896, 3.931, 4.172], [1.965, 7.862, 4.172], [1.965, 3.931, 4.172], [0.0, 0.0, 5.513], [7.861, 3.931, 5.513], [3.93, 7.862, 5.513], [3.93, 3.931, 5.513], [0.023, 1.965, 6.955], [-0.006, 5.893, 6.968], [3.948, 1.969, 6.911], [3.888, 5.892, 6.957], [5.892, 1.956, 8.359], [5.858, 5.89, 8.377], [2.022, 1.993, 8.366], [1.943, 5.881, 8.45], [2.01, 0.037, 9.685], [5.8, 3.9, 9.742], [5.881, 0.013, 9.771], [1.903, 3.901, 9.776], [0.112, 0.718, 10.937], [7.8, 3.142, 10.982], [3.852, 0.086, 11.183], [3.807, 3.788, 11.198], [6.58, 5.883, 11.751], [3.889, 5.866, 12.524], [3.835, 1.914, 12.832], [0.348, 7.767, 13.213], [7.278, 3.678, 13.345], [6.136, 1.136, 14.861], [4.669, 4.251, 14.893], [2.994, 7.325, 14.893], [1.542, 2.532, 14.876], [7.813, 5.779, 15.183], [5.364, 6.579, 16.588], [2.332, 4.972, 16.591], [3.828, 1.824, 16.629], [6.926, 3.364, 16.658], [0.727, 0.339, 16.68], [3.046, 7.347, 18.321], [7.763, 5.774, 18.402], [4.626, 4.198, 18.325], [1.486, 2.64, 18.317], [6.179, 1.05, 18.31], [5.406, 6.556, 20.008], [2.265, 4.987, 20.005], [6.985, 3.412, 20.018], [3.834, 1.847, 20.032], [0.683, 0.276, 20.024], [3.049, 7.347, 21.672], [7.768, 5.774, 21.689], [4.624, 4.196, 21.7], [1.479, 2.63, 21.69], [6.188, 1.054, 21.68], [5.414, 6.55, 23.348], [2.272, 4.975, 23.344], [6.973, 3.408, 23.359], [3.828, 1.846, 23.384], [0.693, 0.282, 23.358], [3.05, 7.338, 24.993], [7.778, 5.78, 24.985], [4.628, 4.186, 25.098], [1.461, 2.639, 25.06], [6.183, 1.062, 25.025]]}}], "notes_on_the_results": {"notes": ["in cell 1 the two interfaces together are rich in the semiconductor's anions, as the search could choose among a face's endings and add atoms; a real contact with fewer to draw on could have another barrier", "in its cell the two crystals have mixed, so the interface isn't abrupt: the barrier there is that of the mixed layer found, and not of the contact's own crystal and face, and the interface energy includes the heat of that reaction, as far as this thin cell and short search let it go", "the search could add or remove atoms at the chemical potentials given, as if from a reservoir, and the interface energy includes what that gained; had the two crystals been their only source, with pure elements left over or the alloy's proportions shifted, the same cells would give 0.63 J/m², or less if those elements reacted in turn", "along (001) this ordered alloy is a stack of pure planes, and the search tried only three of each face's four endings, so which parent compound's layer meets the contact, and a surplus of up to a plane, may come from that limit or from only a slight preference"]}, "run_times": ["structure search with the learned potential PET-MAD (124 atoms): 397 s on 16 vCPUs (Intel Xeon).", "r²SCAN relaxation in our DFT code (124 atoms): 117 s on 16 vCPUs (AMD EPYC).", "r²SCAN single point in our DFT code (124 atoms): 692 s on 16 vCPUs (AMD EPYC)."]}